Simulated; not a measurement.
{"formula": "ScZrAg2", "space_group": "P4mm", "property": "relaxed structure and formation energy", "method": {"name": "r²SCAN", "program": "dft", "known_error": "On alloys and other crystals with few anions or none in our tests, it missed measured formation enthalpies by 0.05 eV per atom and volumes by 1.5% on average. Its competing phases and elements may have used any of our builds. Put on one zero, their energies agreed within 0.13 meV per atom in nine of ten, but about one magnetic run in fifty ended in another state."}, "notes": ["A learned potential took the relaxation's first steps, and DFT finished it. No distortion of lower symmetry was looked for, except any that an order of spins or orbitals brings, so the crystal may be unstable against one.", "The hull is built from a list of measured and predicted phases of these elements, in the same method. Most of those were relaxed by a learned potential and then loosely by DFT, which in a few left the potential's cell as it was.", "In our tests the cohesive energies of 22 transition metals missed by 0.4 eV per atom on average, and a compound carries its elements' errors in proportion.", "The states at the Fermi level are averaged over about 0.1 eV.", "A label such as Ag1 counts that element's sites, in the structure's order.", "The formation energy is relative to hcp Sc (ferromagnetic in r²SCAN, unlike the real metal; the moments lower that metal by about 40 meV per Sc atom), ω-Zr (lower in r²SCAN than its usual form) and fcc Ag.", "Our list of phases has no other structure of this formula, so none was compared."], "values": {"formation_energy_eV_per_atom": -0.142, "energy_above_hull_meV_per_atom": 77, "cohesive_energy_eV_per_atom": 4.01, "band_gap_eV": 0.0, "states_at_fermi_level_per_eV_per_atom": 0.82, "unenhanced_sommerfeld_coefficient_mJ_per_K2_per_mol_of_atoms": 1.94, "density_g_per_cm3": 7.31, "volume_Å3_per_atom": 19.97, "magnetic_order": "none", "dimensions_of_bonding": 3, "is_polar": true, "nearest_neighbours_Å": {"Ag–Ag": 2.88, "Sc–Ag": 2.91, "Zr–Ag": 2.94}, "neighbours": {"Sc": "6 Ag (4 at 2.91, 1 at 3.07 and 1 at 3.55 Å), 4 Zr at 3.12 Å and 4 Sc at 3.47 Å", "Zr": "6 Ag (4 at 2.94, 1 at 3.13 and 1 at 3.49 Å), 4 Sc at 3.12 Å and 4 Zr at 3.47 Å", "Ag1": "4 Ag at 2.88 Å, 4 Zr at 2.94 Å and 2 Sc at 3.07 and 3.55 Å [4 more Ag at 3.47 Å]", "Ag2": "4 Ag at 2.88 Å, 4 Sc at 2.91 Å and 2 Zr at 3.13 and 3.49 Å [4 more Ag at 3.47 Å]"}, "lowest_mixture_of_other_formulas": [{"formula": "ScAg2", "space_group": "I4/mmm", "share_of_atoms": 0.75, "formation_energy_eV_per_atom": -0.292, "structure_is_from": "the Materials Project"}, {"formula": "Zr", "share_of_atoms": 0.25}], "energy_above_that_mixture_meV_per_atom": 77}, "structure": {"cell": {"a": 3.473, "c": 6.624}, "sites": [["Sc", "1a", 0, 0, 0], ["Zr", "1b", 0.5, 0.5, 0.2914], ["Ag", "1a", 0, 0, 0.5358], ["Ag", "1b", 0.5, 0.5, 0.7643]], "relaxed_in": "r²SCAN", "before_relaxation": {"source": "a calculated one from the Alexandria database", "space_group": "P4mm", "cell": {"a": 3.492, "c": 6.672}, "sites": [["Sc", "1a", 0, 0, 0], ["Zr", "1b", 0.5, 0.5, 0.2877], ["Ag", "1a", 0, 0, 0.5314], ["Ag", "1b", 0.5, 0.5, 0.7651]]}}, "notes_on_the_results": {"notes": ["No lower state came from starting with parallel or opposed spins. The first, coarse run had moments, which died in the relaxation."]}, "run_times": {"relaxation_and_ground_state": ["The learned potential PET-MAD, first guess at the structure, which DFT may not use (4 atoms): 20 s on 4 vCPUs (Intel Xeon).", "r²SCAN single point, 12 runs: from 5 s (4 atoms, 384 k-points, light settings) to 24 s (8 atoms, 250 k-points, spin-polarised, light settings) on 4 vCPUs, summing to 2.6 min.", "r²SCAN relaxation, 2 runs (4 atoms, 486 k-points, spin-polarised, 5 steps): 29 to 32 s each on 4 vCPUs (Intel Xeon).", "r²SCAN relaxation (4 atoms, 2,700 k-points, 5 steps): 17 s on 16 vCPUs (AMD EPYC).", "r²SCAN single point with band energies (4 atoms, 512 k-points, bands at 256 k-points): 21 s on 4 vCPUs (Intel Xeon).", "Together these used 22 vCPU-minutes."]}}